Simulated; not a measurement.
{"formula": "FeGe2", "space_group": "I4/mcm", "property": "barrier to an atom's migration", "of": {"atom": "Fe", "mechanism": "vacancy", "path": "the easiest"}, "method": {"name": "r²SCAN in a supercell, on paths from nudged elastic bands in the learned potential PET-OMat", "program": "The DFT code, with UPET 0.3.1 and ASE 3.30 for the paths", "known_error": ""}, "notes": ["The barrier is the least energy, above the lowest form of one isolated vacancy, at which the hops that were found join into an endless path. The energy to make the vacancy, its binding to other defects, and zero-point motion are left out.", "The supercell has 48 atoms and repeats every 9.7 Å, with the crystal's lattice held. The vacancy is neutral, since the crystal is a metal.", "The potential's own figures and the size corrections come from structures that the learned potential PET-OMat relaxed and DFT didn't. The potential was trained on PBE.", "Each energy has its own size correction, for the strain between the defect and its periodic copies, which the potential finds in a cell of 288 atoms.", "For such a defect a potential can be much farther from DFT than for a simple ion in a salt. PET-OMat takes no spins as input, and learned mostly from parallel ones.", "The search follows a limited number of forms and hops, and can miss a lower path.", "Fixed settings of the search for hops, unless a run says otherwise: BFGS relaxes the defect's forms to 0.015 eV/Å or for 150 steps, whichever comes first. Each hop is first relaxed halfway along, in up to 5 of the roomiest ways past the atoms in between. Only hops that may bear on a barrier, and a few more, get a band, by one of those ways. Another way gets one only if its middle lies below that band's top, so a lower way can be missed. A band starts with 5 to 9 images between its ends, and has springs of 1 eV/Å² and the improved tangent. FIRE moves it to 0.3 eV/Å or for 25 steps, and then, with its top image climbing and looser limits for the others, to 0.04 eV/Å or for 80 steps. A band that passes a resting place is split there. A top image that hasn't settled is then moved on its own, by BFGS. A hop is given up if its ends relax to other places, if over 0.12 eV/Å is left on its top image, or if an atom jumps over 2.2 Å between images. In a larger cell BFGS relaxes each form and saddle to 0.01 eV/Å or for 110 steps, with a saddle kept from moving along its unstable mode, or along its band if none is found. It counts as lost there if its fastest atom's distance to one of its 4 nearest neighbours changes by over 0.3 Å. Any band still running 120 minutes into the search is stopped, and so is any relaxation at 180 minutes.", "Fixed settings of the denser bands in PET-OMat: up to 12 hops that still have no saddle, and may decide the easiest path or the barrier that was asked for, get such bands from two starts, and keep the lower. Those have 7 to 35 images between their ends, whatever number the run has set, and springs of 5 eV/Å². FIRE moves them whole for up to 250 steps, and only then do their top images climb, by BFGS. They are given up 220 minutes into the search, and in this potential the search's other two limits on time are 180 minutes longer than usual.", "Fixed settings of DFT's correction of a hop: it takes up to 10 quasi-Newton steps, which start from the potential's force constants and move no atom over 0.2 Å. They end once the next is predicted to change the energy by under 0.02 eV, or 0.06 after the last that is allowed, and that change is added. A saddle whose first forces reach 0.15 eV/Å (rms) is also tested by a step off it, if any step is left.", "The remaining notes are on the crystal's structure and ground state.", "r²SCAN puts the magnetic metals Cr, Fe and Co too low in energy beside many of their compounds, so one that has been made can seem unstable, most of all where that element is among its competing phases.", "r²SCAN can give a metal moments that are too large, or that the real one lacks, and can choose the wrong order."], "caution": "Some of these results are doubtful; see the notes after them.", "structure": {"cell": {"a": 5.911, "c": 4.918}, "sites": [["Fe", "4a", 0, 0, 0.25], ["Ge", "8h", 0.1546, 0.6546, 0]], "relaxed_in": "r²SCAN", "starting_structure": "a calculated one from the Materials Project"}, "values": {"barrier_eV": 1.67, "path_crosses_the_crystal": "along c", "hops_calculated_in_DFT": [{"between": "two Fe sites", "length_Å": 2.46, "direction": "along c", "saddle_above_the_lowest_form_eV": 1.67}], "neighbours_of_the_moving_atom": {"at_the_limiting_saddle": "4 Ge at 2.35 Å, 8 more Ge at 3.31 Å and 2 Fe at 3.50 Å", "nearest_other_atom_there": "Ge at 3.99 Å", "nearest_Ge_there_had_they_not_moved": "2.24 Å", "nearest_Ge_when_it_is_on_its_lattice_site": "8 at 2.55 Å"}, "size_correction_in_the_barrier_eV": 0.06, "by_the_learned_potential_alone": {"barrier_eV": 1.43, "energies_along_the_limiting_hop_without_size_correction_eV": [0.0, 0.3, 1.01, 1.36, 0.93, 0.27, 0.0], "limiting_hop_bows_by_Å": 0.0}}, "ground_state": {"method": "r²SCAN", "program": "dft", "energy_above_hull_meV_per_atom": 130, "magnetic_order": "antiferromagnetic"}, "notes_on_the_results": {"notes": ["For the vacancy, DFT's energy is that of a structure which the potential relaxed and DFT didn't, since DFT's forces on it were already small. Only hops between Fe's own sites were tried, though in an alloy a path through another element's may be lower.", "The supercell's net moment is 2.5 μB with the vacancy at rest, and 2.5 at the saddle, where the moving Fe has 2.6. Each was started from one pattern of spins, and other states of the spins or orbitals, which weren't searched, could shift the barrier. Hops that differ only in the spins of their two sites count as one, so another of them may be lower.", "On the potential's vacancy and saddle, r²SCAN found forces of 0.12 eV/Å (rms). Relaxing the saddle in r²SCAN moved atoms by up to 0.05 Å. That took 1 step for the saddle.", "Of 4 candidate hops, the potential has a finished band for 3. With no correction for the cell's size, it has the limiting hop's top at 1.36 eV. The lowest hops that this calculation left to the potential are one of 4.18 Å along ⟨110⟩, with its top at 2.62 eV; one of 4.85 Å along ⟨111⟩, at 2.88 eV. Those with no finished band include one of 5.91 Å along a, whose roughly relaxed middle lies at 2.61 eV.", "No barrier is given for all three directions, since the lowest path that was found between Fe's own sites needs a hop of 4.18 Å, while Ge's lie 2.55 Å from them, so that a cycle of jumps through those, which isn't tried, may be lower.", "In the supercell the potential has 1.36 eV for the saddle that limits its own easiest path, and on the same structures, with no atom moved, a second potential, MACE-MPA-0, has 1.36 eV."]}, "run_times": {"this_property": ["The learned potential PET-OMat, relaxations and nudged elastic bands for a vacancy's hops, then single points of the smaller cell in MACE-MPA-0 (47 atoms, at least 3 paths, minima and saddles relaxed again with 287 atoms): 5.7 min on 16 vCPUs (AMD EPYC).", "The learned potential PET-OMat, finite-difference Hessian to precondition DFT's steps, 2 runs (47 atoms): 16 to 20 s each on 4 vCPUs (Intel Xeon).", "r²SCAN single point, 3 runs (47 atoms, 96 k-points, spin-polarised): 73 s to 2.2 min each on 16 vCPUs (AMD EPYC), summing to 4.8 min.", "Together these used 2.8 vCPU-hours."]}}